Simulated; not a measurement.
{"formula": "Hf3N4", "space_group": "I-43d", "property": "the elastic constants, and the bulk, shear and Young's moduli, in a hybrid", "method": {"name": "small strains in a hybrid, starting from the crystal as relaxed in r²SCAN0", "program": "dft", "run_in": "r²SCAN0", "as_run": ["The DFT code strained the relaxed crystal in r²SCAN0. Its stresses are corrected for a coarse k-mesh by runs of r²SCAN."], "in_general": "The crystal is strained slightly along each independent direction, in the hybrid that relaxed it and its own magnetic order. Each cell's atoms are relaxed on a coarse k-mesh, and r²SCAN's change of stress on a fine one corrects for that, except in a magnetic or correlated insulator, or where a strain nearly closes r²SCAN's gap. The moduli are Hill's means at 0 K. The DFT code relaxes the crystal and each strained cell's atoms, and gives the stresses. Our own scripts combine them and fit the constants."}, "notes": ["The DFT code strained the relaxed crystal in r²SCAN0. Its stresses are corrected for a coarse k-mesh by runs of r²SCAN."], "structure": {"cell": {"a": 6.69}, "sites": [["Hf", "12a", 0.375, 0, 0.25], ["N", "16c", 0.0646, 0.0646, 0.0646]], "relaxed_in": "r²SCAN0", "starting_structure": "a measured one from the Crystallography Open Database"}, "values": {"bulk_modulus_in_GPa": 228, "shear_modulus_in_GPa": 127, "Young's_modulus_in_GPa": 320}, "notes_on_the_results": {"notes": ["Elastic constants in GPa (atoms relaxed under strains of about 1%): C₁₁ = 426, C₁₂ = 129, C₄₄ = 114.", "A polycrystal, by Hill's mean: bulk modulus 228 GPa, shear modulus 127 GPa, Young's modulus 320 GPa, Poisson's ratio 0.27.", "Held at the hybrid's lattice and not its own, and with its atoms relaxed, r²SCAN gives a bulk modulus of 231 GPa and a shear modulus of 126 GPa."]}, "run_times": {"this_calculation": ["r²SCAN relaxation in a fixed cell for the elastic constants (14 atoms, 5×5×5 k-mesh, 3 steps): 16 s on 4 vCPUs (Intel Xeon).", "r²SCAN relaxation in a fixed cell for the elastic constants, 2 runs (14 atoms, 5×5×5 k-mesh, 5 steps): 16 to 42 s each on 16 vCPUs.", "r²SCAN0 relaxation in a fixed cell for the elastic constants, 2 runs (14 atoms, 32 k-points, 3 steps): 22 to 46 s each on 16 vCPUs.", "r²SCAN single point for the elastic constants, 4 runs (14 atoms): from 6 s (32 k-points) to 11 s (5×5×5 k-mesh) on 4 vCPUs (Intel Xeon), summing to 34 s.", "Together these used 37 vCPU-minutes."]}}